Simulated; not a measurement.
{"material": "amorphous Si₇₇N₁₁H₇O₅ at 2.529 g/cm³", "family": "covalent amorphous films", "design": {"base": "Si", "second": "N", "second_percent": 11, "third": "H", "third_percent": 7, "fourth": "O", "fourth_percent": 5, "packing": 105}, "nominal_atomic_percent": {"H": 7.0, "N": 11.0, "O": 5.0, "Si": 77.0}, "method": "One cell of this glass, which learned potentials quenched from the melt and DFT then relaxed. One cell's values scatter about the glass's. Springs hindered gas molecules from forming while it was hot, and O from bonding to C or H. The density is an input. So fast a quench leaves far more dangling bonds than a real film has, and the composition may really crystallise or unmix. VASP then calculated the cells in r²SCAN+rVV10 at one k-point, without spin. A cell counts as relaxed if no force is over 0.15 eV/Å. A learned potential proposes how the ions follow a strain or a field, and directions in which it slides are pinned. That can leave one cell's modulus a fifth too high. The moduli are Voigt's averages, an upper bound. Neighbours are counted within 0.4 Å of the sum of their covalent radii but not across four-membered rings, and their means are over the atoms other than hydrogen. The mean bond length averages each kind of bond's median, and leaves out bonds to hydrogen. The formation energy is from the elements' crystals and molecules, whose runs had their own cutoff and k-meshes, with no correction. The electrons' responses are plain r²SCAN's. The spectrum is of independent electrons on a finer mesh, with the empty bands raised by HSE06's shift. The index is at 633 nm, from ε∞ in a finite field, with that spectrum's dispersion. A defect's absorption can pull a cell's index below √ε∞.", "check_against_measurements": {"summary": "Against measurements on deposited films, at their measured densities, this method's mean error, and its root-mean-square error in a change, were: Young's modulus 15% high and 31% (9 cases, and 4 with no value); index 31% high and 76% (10 cases, and 7 with no value); dielectric constant κ 4% low and 23% (13 cases, and 1 with no value). Over amorphous materials of all sorts, they were 1% high and 2% for 50 bond lengths, and 1% high and 13% for 53 coordination numbers. The index did no better than predicting no change. No formation energy or thermal conductivity was compared.", "properties": {"Young's modulus": {"bar": "missed, with an error in a change of 31%, against a bar of 22% and 143% for predicting no change", "least_change_taken_as_resolved": "37%"}, "dielectric constant κ": {"bar": "missed, with an error in a change of 23%, against a bar of 15% and 40% for predicting no change", "least_change_taken_as_resolved": "27%"}, "mean bond length": {"bar": "missed, with an error in a change of 2.7% among films, against a bar of 2% and 22% for predicting no change", "least_change_taken_as_resolved": "4%"}, "mean coordination number": {"bar": "missed, with an error in a change of 13% (15% among films), against a bar of 10% and 69% for predicting no change", "least_change_taken_as_resolved": "17%"}}, "failed": {"refractive index": "an error in a change of 76%, against a bar of 3.5% and 18% for predicting no change"}}, "atoms_in_the_cell": {"H": 7, "N": 11, "O": 5, "Si": 79}, "density_g_per_cm3": 2.529, "youngs_modulus_gpa": 116.557, "mean_coordination": 3.779, "mean_bond_length_angstrom": 2.173, "formation_energy_ev_per_atom": -0.148, "pressure_gpa": 5.208, "bulk_modulus_gpa": 93.448, "shear_modulus_gpa": 45.103, "failures": [], "structure_from_the_learned_potential": {"cubic_cell_side_angstrom": 11.733, "positions_angstrom": {"H": [[3.982, 10.291, 6.286], [8.916, 5.549, 5.325], [10.292, 8.123, 1.438], [3.663, 0.908, 10.562], [9.999, 7.704, 4.296], [0.45, 0.825, 9.69], [6.045, 7.653, 0.406]], "N": [[6.256, 10.277, 5.079], [9.858, 9.893, 9.039], [10.405, 10.562, 4.278], [1.716, 10.397, 7.693], [8.667, 9.532, 6.369], [11.151, 8.591, 7.067], [5.675, 7.64, 9.736], [11.536, 10.595, 11.324], [6.384, 4.858, 5.959], [6.747, 7.597, 5.119], [0.632, 8.522, 9.539]], "O": [[1.641, 7.71, 7.02], [5.114, 6.888, 7.197], [3.873, 9.017, 8.302], [6.381, 9.058, 7.482], [8.777, 7.547, 8.23]], "Si": [[2.812, 5.858, 8.837], [5.644, 6.384, 5.727], [2.995, 1.085, 5.911], [5.951, 2.853, 3.104], [9.569, 1.472, 8.515], [10.529, 2.543, 0.762], [8.282, 2.552, 6.955], [0.393, 10.566, 4.447], [6.841, 7.684, 3.334], [4.617, 5.693, 0.632], [1.136, 8.457, 3.745], [9.587, 8.864, 7.665], [5.243, 8.167, 8.183], [8.583, 11.687, 11.566], [3.284, 10.541, 8.424], [4.072, 2.787, 8.56], [2.631, 4.595, 0.447], [6.635, 1.056, 10.943], [9.211, 0.965, 1.876], [9.89, 10.561, 2.625], [0.371, 3.823, 6.894], [10.905, 4.822, 1.154], [0.068, 10.033, 1.24], [4.704, 0.62, 7.803], [8.747, 11.228, 9.342], [6.358, 11.16, 9.297], [3.38, 8.345, 4.227], [7.057, 0.758, 2.693], [9.062, 5.942, 0.446], [7.225, 0.01, 4.851], [11.143, 2.387, 5.318], [2.543, 3.827, 9.977], [1.368, 11.471, 2.574], [3.279, 8.925, 1.876], [9.005, 4.681, 4.115], [4.125, 1.764, 2.335], [4.455, 10.14, 0.34], [8.919, 2.442, 4.652], [2.23, 2.995, 2.018], [1.176, 11.503, 6.474], [11.187, 4.943, 3.389], [0.154, 7.029, 6.575], [6.869, 3.355, 11.031], [3.088, 11.263, 10.607], [0.906, 8.922, 7.879], [4.691, 7.142, 2.428], [7.674, 9.741, 2.482], [5.419, 0.379, 1.043], [9.329, 10.959, 5.571], [6.295, 4.31, 1.372], [8.887, 5.904, 8.357], [10.994, 9.327, 10.271], [1.113, 3.459, 4.035], [0.882, 6.79, 9.776], [7.271, 4.558, 7.427], [6.34, 1.495, 6.353], [3.815, 6.068, 4.368], [6.0, 8.729, 11.049], [4.536, 10.227, 4.906], [3.482, 3.282, 6.357], [0.437, 3.534, 9.151], [0.813, 1.472, 1.118], [1.208, 8.068, 1.427], [11.289, 6.959, 4.391], [7.947, 9.515, 0.234], [8.681, 4.639, 10.346], [10.831, 0.612, 6.803], [10.232, 2.905, 10.205], [7.05, 9.069, 5.998], [5.565, 3.45, 5.31], [4.776, 6.17, 10.091], [7.815, 5.746, 2.394], [5.769, 4.228, 9.211], [2.087, 4.913, 5.612], [9.73, 8.07, 0.057], [3.383, 0.184, 3.799], [0.91, 0.155, 10.944], [0.876, 6.077, 0.257], [11.186, 5.582, 8.261]]}}, "structure_relaxed_by_dft": {"cubic_cell_side_angstrom": 11.733, "positions_angstrom": {"H": [[4.11, 10.41, 6.382], [8.94, 5.714, 5.379], [10.404, 8.346, 1.238], [3.64, 0.857, 10.571], [10.013, 7.735, 4.184], [0.416, 0.711, 9.645], [6.089, 7.615, 0.488]], "N": [[6.276, 10.28, 5.06], [9.931, 9.945, 8.976], [10.394, 10.584, 4.284], [1.739, 10.342, 7.633], [8.66, 9.571, 6.362], [11.14, 8.575, 7.022], [5.671, 7.637, 9.779], [11.524, 10.508, 11.334], [6.359, 4.841, 6.006], [6.717, 7.601, 5.129], [0.649, 8.48, 9.478]], "O": [[1.602, 7.618, 6.956], [5.169, 6.874, 7.256], [3.871, 8.982, 8.296], [6.371, 9.078, 7.482], [8.773, 7.601, 8.226]], "Si": [[2.847, 5.818, 8.838], [5.639, 6.38, 5.769], [2.952, 1.106, 5.906], [6.06, 2.753, 3.182], [9.56, 1.527, 8.513], [10.539, 2.553, 0.762], [8.247, 2.607, 6.995], [0.387, 10.596, 4.451], [6.771, 7.7, 3.339], [4.684, 5.622, 0.668], [1.162, 8.481, 3.813], [9.596, 8.902, 7.633], [5.269, 8.167, 8.221], [8.59, 11.705, 11.527], [3.28, 10.501, 8.419], [4.085, 2.806, 8.595], [2.672, 4.563, 0.46], [6.633, 1.089, 10.953], [9.197, 0.966, 1.841], [9.912, 10.586, 2.62], [0.355, 3.962, 6.833], [10.906, 4.843, 1.133], [0.057, 9.951, 1.262], [4.61, 0.636, 7.784], [8.803, 11.257, 9.312], [6.393, 11.171, 9.308], [3.381, 8.399, 4.313], [7.049, 0.441, 2.581], [9.053, 5.977, 0.468], [7.208, 0.045, 4.841], [11.063, 2.453, 5.306], [2.539, 3.803, 10.0], [1.368, 11.446, 2.563], [3.291, 8.922, 1.957], [8.998, 4.814, 4.183], [4.159, 1.771, 2.388], [4.42, 10.094, 0.357], [8.816, 2.578, 4.672], [2.232, 2.934, 1.989], [1.143, 11.506, 6.492], [11.159, 4.952, 3.37], [0.072, 6.995, 6.557], [6.926, 3.369, 11.084], [3.059, 11.208, 10.598], [0.918, 8.873, 7.812], [4.618, 7.097, 2.429], [7.675, 9.703, 2.412], [5.326, 0.391, 0.981], [9.31, 10.999, 5.56], [6.372, 4.249, 1.472], [8.86, 5.957, 8.37], [11.011, 9.292, 10.208], [1.045, 3.397, 3.951], [0.929, 6.756, 9.762], [7.237, 4.6, 7.499], [6.349, 1.472, 6.408], [3.792, 6.124, 4.427], [5.989, 8.669, 11.13], [4.553, 10.258, 4.97], [3.481, 3.286, 6.389], [0.476, 3.508, 9.099], [0.802, 1.435, 1.075], [1.257, 8.033, 1.482], [11.291, 6.97, 4.357], [7.953, 9.526, 0.152], [8.715, 4.67, 10.351], [10.814, 0.666, 6.801], [10.262, 2.939, 10.191], [7.051, 9.076, 5.999], [5.563, 3.414, 5.353], [4.753, 6.161, 10.133], [7.823, 5.805, 2.42], [5.768, 4.232, 9.287], [2.093, 4.81, 5.465], [9.699, 8.069, 11.666], [3.38, 0.168, 3.802], [0.875, 0.088, 10.926], [0.927, 6.075, 0.263], [11.14, 5.584, 8.305]]}}, "run_times": ["melt and quenches on learned NEPs in LAMMPS, and an anneal on PET-MAD-S 1.6, 6 runs (101 to 108 atoms): 2,408 to 6,340 s each on 4 vCPUs (AMD EPYC, Intel Xeon).", "r²SCAN+rVV10 relaxation in VASP, 6 runs (101 to 108 atoms): 519 to 2,473 s each on 16 vCPUs (AMD EPYC, Intel Xeon).", "r²SCAN response to a field in VASP, 2 runs (101 to 107 atoms): 3,436 to 4,043 s each on 16 vCPUs (AMD EPYC).", "r²SCAN+rVV10 force constants in VASP (101 atoms): 1,173 s on 16 vCPUs (AMD EPYC).", "r²SCAN+rVV10 elastic constants in VASP, 6 runs (101 to 108 atoms): 946 to 1,904 s each on 16 vCPUs (AMD EPYC, Intel Xeon).", "HSE06 levels in VASP, 4 runs (101 to 108 atoms): 131 to 189 s each on 16 vCPUs (AMD EPYC).", "r²SCAN optical spectrum in VASP, 4 runs (101 to 108 atoms): 651 to 914 s each on 16 vCPUs (AMD EPYC).", "r²SCAN+rVV10 force constants in VASP, with no result: 341 s on 16 vCPUs (Intel Xeon).", "r²SCAN response to a field in VASP, with no result, 2 runs: 56 to 132 s each on 16 vCPUs (AMD EPYC, Intel Xeon)."]}